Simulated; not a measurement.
{"formula": "CuGaO2", "space_group": "R-3m", "property": "the electronic and static permittivities, Born charges and optical vibrations at Γ", "method": {"name": "the dielectric response, starting from the crystal as relaxed in r²SCANh", "program": "our DFT code", "run_in": "r²SCANh", "as_run": ["Our DFT code calculated the response to a field and the vibrations at Γ by perturbation theory in r²SCANh, for the relaxed crystal."], "by_quantity": ["birefringence: r²SCANh, of the electrons alone, at long wavelengths; in size", "refractive index: r²SCANh, of the electrons alone, at long wavelengths"], "in_general": "Perturbation theory gives the electronic permittivity and, except in most magnets, the Born charges. Where it can't take the ground state's functional, another stands in. Harmonic vibrations give the ions' part. Against measurements, r²SCAN's electronic permittivity was typically 5% off (HSE06's 2%), at worst 31% high or 66% low, and the top frequency 3%. Across 120 crystals, r²SCAN's static permittivity was typically 4% off below 20, and 21% above. Our DFT code gives the electrons' response and force constants. A repeat uses VASP. Our own scripts take slopes where runs give only forces or Berry phases, impose symmetry and sum rules, find the modes, and apply Gonze and Lee's formulas."}, "notes": ["Our DFT code calculated the response to a field and the vibrations at Γ by perturbation theory in r²SCANh, for the relaxed crystal."], "structure": {"cell": {"a": 2.961, "c": 17.101}, "sites": [["Cu", "3a", 0, 0, 0], ["Ga", "3b", 0, 0, 0.5], ["O", "6c", 0, 0, 0.108]], "relaxed_in": "r²SCANh", "starting_structure": "a calculated one from the Materials Project"}, "values": {"electronic_permittivity": 5.02, "static_permittivity": 9.3, "refractive_index": 2.241, "birefringence": 0.282, "lowest_optical_vibration_at_Γ_in_cm⁻¹": 133, "highest_vibration_at_Γ_without_the_longitudinal_shift_in_cm⁻¹": 741, "highest_vibration_at_Γ_with_the_longitudinal_shift_in_cm⁻¹": 772}, "notes_on_the_results": {"notes": ["Electronic permittivity ε∞, with the ions held: 5.43 in the plane of a and b and 4.20 along c, with a mean of 5.02. Well below the gap and above the vibrations, the mean gives a refractive index of 2.241, and the birefringence is 0.282, with the lower index for a field along c.", "Born charges in e, as means over directions: Cu +0.99 (principal values +0.70, +0.70 and +1.57), Ga +3.21 (principal values +2.78, +3.42 and +3.42), O −2.10.", "Static permittivity, with the ions free and the cell held: 10.7 in the plane of a and b and 6.50 along c, with a mean of 9.29. Of the 4.27 that the ions add to the mean, 3.50 comes from the vibration at 391 cm⁻¹ (kinetic energy 76% O and 23% Ga) and 0.68 from that at 633 cm⁻¹ (80% O and 14% Cu). The polar vibrations' mean frequency, weighted by what each adds and taken over inverse squares, is 412 cm⁻¹.", "Optical vibrations at Γ, without the longitudinal shift, in cm⁻¹: 133* (×2), 353*, 375 (×2), 391* (×2), 633*, 741. Those marked * are infrared-active. The lowest one's kinetic energy is 60% Cu and 35% Ga, and the highest one's 100% O. With the field that a long polar wave brings, the highest frequency in any direction is 772 cm⁻¹, and that vibration's kinetic energy is 81% O."]}, "run_times": {"this_calculation": ["Our DFT code, r²SCANh DFPT Γ-point phonons with their ground state (4 atoms, 432 k-points): 5.7 min on 16 vCPUs (AMD EPYC).", "Our DFT code, r²SCANh single point (4 atoms, 100 k-points): 7 s on 16 vCPUs (Intel Xeon).", "Our DFT code, r²SCANh DFPT permittivity and Born charges with their ground state, 2 runs (4 atoms): 28 s (100 k-points) and 5.0 min (400 k-points) on 16 vCPUs.", "Together these used 3.0 vCPU-hours."]}}